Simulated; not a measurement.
{"formula": "NiMnTeO6", "space_group": "P4_2nm", "property": "piezoelectric response", "method": {"name": "r²SCAN+U (U = 2.4 eV on Ni and 1.7 eV on Mn), from the Berry phases and stresses of strained cells, the Born charges and the vibrations at Γ, at 0 K, with those charges from Berry phases, and with the electronic permittivity in HSE06, in its magnetic order", "program": "dft", "known_error": "In our tests of r²SCAN on three crystals like wurtzite, d₃₃ was 2 to 20% from the measured one, and a soft crystal's coefficients, or those whose electrons' and atoms' parts largely cancel, can be much further off; none of those tests was on a magnet."}, "notes": ["Perturbation theory here doesn't take r²SCAN with spin, so the electronic permittivity, on which k² and g rest in part, is HSE06's. In our tests HSE06's electronic permittivity was 5% below the measured one in MnO, and 7 to 25% below PBEsol+U's in four oxides.", "The coefficients are the independent ones of one domain, in Voigt's notation, with x along a and y in the plane of a and b. e is for a held strain, and d for a free crystal. Both change sign in the inverted crystal.", "The values leave out spin–orbit coupling.", "The remaining notes are on the crystal's structure and ground state.", "In our tests on oxides, the gap in r²SCAN with a U missed measured ones by 0.5 eV on average, and was about as often too wide as too narrow.", "r²SCAN+U can choose the wrong magnetic order, or give one to a crystal that really has none."], "caution": "Some of these results are doubtful; see the notes after them.", "structure": {"cell": {"a": 4.544, "c": 8.961}, "sites": [["Ni", "2a", 0, 0, 0], ["Mn", "2a", 0, 0, 0.3309], ["Te", "2a", 0, 0, 0.6673], ["O", "4c", 0.1871, 0.1871, 0.4976], ["O", "4c", 0.1989, 0.1989, 0.1727], ["O", "4c", 0.201, 0.201, 0.8269]], "relaxed_in": "r²SCAN+U (U = 2.4 eV on Ni and 1.7 eV on Mn)", "starting_structure": "a calculated one from the Alexandria database"}, "values": {"largest_longitudinal_e_C_per_m2": 0.13, "largest_longitudinal_d_pC_per_N": 0.6, "largest_shear_d_pC_per_N": 0.7, "size_of_hydrostatic_d_pC_per_N": 0.3, "largest_longitudinal_g_mV_m_per_N": 4.9, "largest_thickness_coupling_k2_percent": 0.0, "largest_shear_thickness_coupling_k2_percent": 0.0, "largest_clamped_film_e31f_C_per_m2": 0.15, "largest_harvesting_figure_GPa": 0.19, "e_C_per_m2": {"e15": 0.06, "e31": -0.11, "e33": 0.13}, "d_pC_per_N": {"d15": 0.5, "d31": -0.4, "d33": 0.6}, "elastic_constants_GPa": {"C11": 269, "C12": 182, "C13": 139, "C33": 425, "C44": 115, "C66": 198}}, "ground_state": {"method": "r²SCAN+U", "program": "dft", "energy_above_hull_meV_per_atom": 0, "magnetic_order": "ferromagnetic"}, "notes_on_the_results": {"notes": ["The longitudinal e is largest in size along c, at +0.13 C/m². Of that, +0.25 comes from the electrons with the atoms held, and −0.12 from the atoms' shifts, to which the vibration at 377 cm⁻¹ (60% Mn and 30% Te, by kinetic energy) gives −0.10.", "A plate's most nearly longitudinal thickness vibration has a coupling k² of under 0.1%, however the plate is cut. A shear thickness vibration's k² is under 0.1% in any cut.", "In a film that its substrate holds in the plane, the transverse coefficient e₃₁,f, which is the charge on its faces for a stretch in the plane, is up to 0.15 C/m² in size, with the film's normal along c. With that normal, e₃₁,f is −0.15 C/m² for any stretch in the plane. Of the −0.15, −0.23 comes from the electrons with the atoms held, and +0.08 from the atoms' shifts, to which the vibration at 377 cm⁻¹ (60% Mn and 30% Te, by kinetic energy) gives +0.09. The harvesting figure e₃₁,f²/ε is up to 0.19 GPa, with the normal along c, where the film's relative permittivity is 12.8.", "In size, the largest longitudinal d is 0.6 pC/N, along c. The largest voltage coefficient g of a plate with electrodes on its faces, which is d over the free crystal's permittivity, both along its normal, is 4.9 mV m/N, along c. The largest shear coefficient of any cut is 0.7 pC/N in size, with the field along any direction 45° from c, and the shear in a plane that contains the field. The hydrostatic coefficient, which is the polarisation that an equal pressure on all sides gives, is 0.3 pC/N in size. For a field along the polar axis, in whichever sense gives the larger result, the least of the three principal strain coefficients is −0.4 pC/N. That is no further from zero than its error of 0.8 pC/N, so its sign isn't settled.", "For comparison, the crystal was relaxed again and calculated wholly in PBEsol, with a U of 3.9 eV on Mn and 6.2 eV on Ni. Its volume there is 0.7% larger. Its gap on the k-mesh is then 0.48 eV. That gives a largest longitudinal e of 0.10 C/m² and d of 0.6 pC/N. That relaxation, and any run in PBEsol with phonons or Berry phases, count in this record's times, but not in its values."]}, "run_times": {"this_property": ["r²SCAN+U finite-difference Γ-point phonons with their ground state (18 atoms, 128 k-points, spin-polarised): 4.2 min on 16 vCPUs (AMD EPYC).", "r²SCAN+U single point with Berry-phase polarisation, 27 runs (18 atoms, spin-polarised): from 10 s (320 k-points) to 69 s (500 k-points) on 16 vCPUs (AMD EPYC), summing to 17 min.", "HSE06 single point (18 atoms, 75 k-points, spin-polarised): 53 s on 16 vCPUs (AMD EPYC).", "HSE06 DFPT permittivity and Born charges with their ground state (18 atoms, 75 k-points, further k-points of its own for the field's response, spin-polarised): 5.0 min on 32 vCPUs (AMD EPYC).", "PBEsol+U single point, 5 runs (18 atoms, spin-polarised): from 10 s (32 k-points, light settings) to 37 s (192 k-points) on 4 vCPUs, summing to 1.8 min.", "PBEsol+U relaxation (18 atoms, 100 k-points, spin-polarised, 6 steps): 16 s on 16 vCPUs (AMD EPYC).", "PBEsol+U search for the lowest filling of the orbitals (18 atoms, 18 k-points, spin-polarised, light settings): 40 s on 4 vCPUs (Intel Xeon).", "PBEsol+U single point with band energies (18 atoms, 192 k-points, bands at 73 k-points, spin-polarised): 16 s on 16 vCPUs (AMD EPYC).", "PBEsol+U single point with band energies (18 atoms, 192 k-points, bands at 6 k-points, spin-polarised): 40 s on 4 vCPUs (Intel Xeon).", "PBEsol+U DFPT Γ-point phonons, permittivity and Born charges with their ground state (18 atoms, 192 k-points, further k-points of its own for the field's response, spin-polarised): 4.1 min on 16 vCPUs (AMD EPYC).", "PBEsol+U single point with Berry-phase polarisation, 5 runs (18 atoms, 500 k-points, spin-polarised): 19 to 43 s each on 16 vCPUs (AMD EPYC), summing to 2.5 min.", "Together these used 11 vCPU-hours."]}}